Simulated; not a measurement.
{"formula": "Li2Pb5Cl12", "space_group": "C2/m", "property": "electric field gradients and quadrupole couplings", "method": {"name": "r²SCAN+rVV10", "program": "dft", "known_error": "In our tests on 74 crystals, 83 quadrupole couplings of various elements lay typically 10% from the measured ones, and within 25% four times in five, though small ones can be far off."}, "notes": ["The gradients are for atoms at rest. Vzz is the tensor's principal value of largest size. A coupling is the size of eQVzz/h, for the isotope's tabulated quadrupole moment Q (Stone, IAEA, INDC(NDS)-0833, 2021). A site's number counts its element's sites in the structure's order.", "Spin–orbit coupling is left out, which can move the gradients at and beside Pb. In our tests it moved some heavy elements' by next to nothing, and Bi's in Bi₂Se₃ by over half.", "We haven't compared a gradient at Pb1, Pb2 and Pb3 with measurement, so the known error doesn't cover it.", "The remaining notes are on the crystal's structure and ground state.", "Without spin–orbit coupling, the gap in r²SCAN+rVV10 of a halide of Tl or Pb is typically about 10% too narrow.", "With spin–orbit coupling a gap in r²SCAN+rVV10 is usually too narrow, so it needn't be nearer the real one than the gap without."], "caution": "Some of these results are doubtful; see the notes after them.", "structure": {"cell": {"a": 15.929, "b": 7.427, "c": 9.052, "beta": 106.87}, "sites": [["Li", "4g", 0, 0.2252, 0], ["Pb", "2c", 0, 0, 0.5], ["Pb", "4i", 0.315, 0, 0.6595], ["Pb", "4i", 0.3184, 0, 0.156], ["Cl", "4i", 0.0042, 0, 0.8099], ["Cl", "4i", 0.4976, 0, 0.7961], ["Cl", "8j", 0.1496, 0.2502, 0.5714], ["Cl", "8j", 0.1659, 0.2561, 0.0875]], "relaxed_in": "r²SCAN+rVV10", "starting_structure": "a calculated one from the Alexandria database"}, "values": {"sites": {"Li": {"Vzz_1e21_V_per_m2": -0.039, "asymmetry": 0.95, "isotope": "7Li", "quadrupole_coupling_size_MHz": 0.038, "highest_NQR_line_MHz": 0.021}, "Pb1": {"Vzz_1e21_V_per_m2": -24.9, "asymmetry": 0.52}, "Pb2": {"Vzz_1e21_V_per_m2": -6.49, "asymmetry": 0.34}, "Pb3": {"Vzz_1e21_V_per_m2": -5.16, "asymmetry": 0.59}, "Cl1": {"Vzz_1e21_V_per_m2": 6.05, "asymmetry": 0.54, "Vzz_axis": "along c", "isotope": "35Cl", "quadrupole_coupling_size_MHz": 11.9, "highest_NQR_line_MHz": 6.25}, "Cl2": {"Vzz_1e21_V_per_m2": 10.3, "asymmetry": 0.06, "Vzz_axis": "towards a neighbouring Pb", "isotope": "35Cl", "quadrupole_coupling_size_MHz": 20.3, "highest_NQR_line_MHz": 10.1}, "Cl3": {"Vzz_1e21_V_per_m2": 2.57, "asymmetry": 0.86, "Vzz_axis": "at 13° to its shortest bond (to Pb)", "isotope": "35Cl", "quadrupole_coupling_size_MHz": 5.09, "highest_NQR_line_MHz": 2.84}, "Cl4": {"Vzz_1e21_V_per_m2": -3.21, "asymmetry": 0.22, "Vzz_axis": "at 20° to its shortest bond (to Li)", "isotope": "35Cl", "quadrupole_coupling_size_MHz": 6.34, "highest_NQR_line_MHz": 3.19}}}, "ground_state": {"method": "r²SCAN+rVV10", "program": "dft", "energy_above_hull_meV_per_atom": 50, "magnetic_order": "none"}, "notes_on_the_results": {"notes": ["By Löwdin's projections, Cl1's p orbital along the axis of Vzz holds 1.80 electrons, and the two across it 1.94 each on average; Cl2's p orbital along the axis of Vzz holds 1.69 electrons, and the two across it 1.93 each on average; Cl4's p orbital along the axis of Vzz holds 1.89 electrons, and the two across it 1.80 each on average. These counts move charge from anions to cations, so they compare only between sites with like neighbours, and to about 0.03 electron. In our tests such counts followed large changes of a gradient, but not always those of about 10%.", "Where the asymmetry is near 1, Vzz's sign and axis say little."]}, "run_times": {"this_property": ["r²SCAN+rVV10 single point with electric field gradients (19 atoms, 96 k-points): 24 s on 16 vCPUs (Intel Xeon).", "r²SCAN+rVV10 single point (19 atoms, 96 k-points): 15 s on 16 vCPUs (AMD EPYC).", "Together these used 10 vCPU-minutes."]}}